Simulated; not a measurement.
{"formula": "RbTmO2", "space_group": "R-3m", "property": "core-level shift in X-ray photoemission", "of": {"line": "Tm 3d", "reference": "thulium, in space group 194"}, "method": {"name": "r²SCAN without spin–orbit coupling, with a core electron taken out of one atom in a supercell of 64 atoms, and the valence electrons relaxed (ΔSCF). Our own script subtracts the reference crystal's result", "program": "VASP 6.6.1, with our DFT code and pydefect 0.10.1 for a charged supercell's images", "known_error": "We have set no line of Tm against a measurement, and it may miss by more than other elements' did. In our tests on 16 lines of oxides with a gap, 11 shifts were 0.4 to 1.5 eV above the measured ones, by 1.1 on average, and the others, which were Ti's and those of the narrow-gap Bi₂O₂Se, were up to 0.8 below them."}, "notes": ["The hole leaves the supercell charged. The screening part includes a correction of +0.59 eV for its periodic images, with the electrons' permittivity of 3.2 to 3.5 that our DFT code gives in r²SCAN.", "Counted from the valence band's top, as the known error's measurements of such crystals are too, a shift tells as much of that top as of the atom's charge. Counted from the Fermi level, as most spectra are, the line would lie higher by up to that top's real distance from the conduction band. The top is r²SCAN's, whose error differs between kinds of state, so a small shift between two crystals with unlike tops may be the functional's.", "The 4f electrons of Tm are held in the core, so the line is counted from a valence band's top that leaves out their levels, though those may be the real crystal's highest filled ones.", "The 4f shell of Tm is frozen as in the trivalent ion, so it neither screens a hole nor couples to it. A real line is a multiplet, and lies several eV away if the ion has another valence.", "A positive shift is a higher binding energy than the reference's. The initial-state part is from the level's depth in the ground state, and the screening part is positive where the hole is screened less well than in the reference. Satellites, vibrations and surfaces are left out.", "The level's depth is from the crystal's own cell, and the screening part from two runs of the supercell with the same settings, with the hole and without. There the hole's atom is a species of its own, and the others may have softer PAW files.", "The reference was calculated at its structure as relaxed in r²SCAN.", "The remaining notes are on the crystal's structure and ground state.", "Tm is calculated as trivalent, with its 4f electrons held in the core, so their moment and levels are left out. Its PAW file is pslibrary's, regenerated with an added f projector that was set by agreement with VASP.", "Tm's empty 4f level may really lie below the conduction band, and narrow the gap.", "The gap in r²SCAN is usually too narrow, unless a real 4f level lies inside it."], "values": {"binding_energy_shift_eV": -1.01, "initial_state_part_eV": -3.76, "screening_part_eV": 2.75, "counted_from": "the valence band's top", "reference_counted_from": "the Fermi level"}, "structure": {"cell": {"a": 3.413, "c": 19.455}, "sites": [["Rb", "3a", 0, 0, 0], ["Tm", "3b", 0, 0, 0.5], ["O", "6c", 0, 0, 0.2244]], "relaxed_in": "r²SCAN", "starting_structure": "a measured one from the Crystallography Open Database"}, "ground_state": {"method": "r²SCAN", "program": "our DFT code", "energy_above_hull_meV_per_atom": 0, "magnetic_order_without_4f_moments": "none"}, "notes_on_the_results": {"notes": ["Only the shift is given, since we have no measured line of the reference to set a scale."]}, "run_times": {"this_property": ["Our DFT code, r²SCAN DFPT permittivity and Born charges with their ground state (4 atoms, 196 k-points, 256-point k-mesh for the field's response in a reduced basis, 672-point k-mesh for the sum of the electric susceptibility): 99 s on 4 vCPUs (Intel Xeon).", "pydefect, image-charge correction: 3 s on 4 vCPUs (AMD EPYC).", "Its runs, timed or not, include those on its reference."]}}